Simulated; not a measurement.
{"formula": "NaVF4", "space_group": "P2_1/c", "property": "magnetocrystalline anisotropy and orbital moments", "method": {"name": "r²SCAN with spin–orbit coupling, in the projected form, by second variation, without the spins' canting", "program": "dft", "known_error": "Our tests hardly cover such a crystal, and so don't give its error. r²SCAN has no unique form for spins that can tilt. On 60 random magnets with small cells, in the DFT code but with older PAW data and coarser k-meshes, the spin–orbit part in its multicollinear form, which we trust less, differed from the projected form's by a median of 21%, and had the other sign for 6."}, "notes": ["Spin–orbit coupling is added to the collinear state by second variation. In r²SCAN the spin moments within atomic spheres are V ±1.48 μB. This calculation leaves out the U, so its moments and gap differ from the ground state's. Without spin–orbit coupling, and on a rough k-mesh, the gap is about 1.0 eV.", "The anisotropy is for 0 K, and includes the dipolar energy. We haven't tested the orbital moments against measurements.", "The remaining notes are on the crystal's structure and ground state.", "In our tests on five chlorides and bromides, the gap in r²SCAN with a U was up to 1.5 eV too narrow. We have tested no fluoride, whose gap may be several eV too narrow.", "r²SCAN+U can choose the wrong magnetic order, or give one to a crystal that really has none."], "caution": "Some of these results are doubtful; see the notes after them.", "values": {"anisotropy_constant_MJ_per_m3": 0.013, "anisotropy_energy_meV_per_magnetic_atom": 0.0063, "easy_axis": "[1 0 0.15]", "hard_axis": "[0.04 0 1]", "direction_is_clear_of_the_known_error": false, "orbital_moments_μB": {"spins along [1 0 0.15]": {"V": -0.04}, "spins along b": {"V": -0.039}}}, "structure": {"cell": {"a": 7.836, "b": 5.285, "c": 7.549, "beta": 100.88}, "sites": [["Na", "4e", 0.1413, 0.216, 0.3839], ["V", "4e", 0.3281, 0.7421, 0.1978], ["F", "4e", 0.1254, 0.545, 0.1887], ["F", "4e", 0.1931, 0.0243, 0.1178], ["F", "4e", 0.3271, 0.6274, 0.9464], ["F", "4e", 0.4572, 0.066, 0.7969]], "relaxed_in": "r²SCAN+U (U = 1 eV on V)", "starting_structure": "a calculated one from the Materials Project"}, "ground_state": {"method": "r²SCAN+U", "program": "dft", "energy_above_hull_meV_per_atom": 0, "magnetic_order": "antiferromagnetic"}, "notes_on_the_results": {"notes": ["In the calculated order, spins are parallel out to 3.75 Å, and opposed in all of the V–V pairs at 3.78 Å and in all at 5.08 Å. The real crystal's pattern can be another.", "These values may be far off, even in sign, since it is an insulator whose V has 2 of one spin's d orbitals, and none of the other's, over 80% full.", "The easiest direction comes out as [1 0 0.15]. Spins along b cost 0.0063 meV per magnetic atom more, and along [0.04 0 1], the hardest, 0.2081. The barrier between the first two is K = 0.013 MJ/m³. K is less than semilocal functionals usually miss by in an insulator, so which direction is easier isn't settled.", "In meV per magnetic atom, the energy along b less that along [1 0 0.15] is made of +0.0081 from spin–orbit coupling in second variation and −0.0018 from the dipolar fields between the atoms (without a sample's shape). Half the change in each element's spin–orbit energy is Na +0.0000, V +0.0087, F −0.0005. That splits what two elements cause together equally between them, and would add up to the first part if second order were exact.", "Orbital moments are means over a site's atoms, projected on orthogonalised (Löwdin) atomic orbitals, in second variation, and positive where parallel to the atom's spin.", "The dipolar part is summed over the spin density of the run without spin–orbit coupling. It leaves out each atom's field on itself, taking an atom to be all the points that lie nearest to it. With touching spheres as the atoms, it would be −0.0014 meV per magnetic atom, in place of −0.0018.", "In its projected form, r²SCAN sees the spin density only along the direction that is being tested, so a tilt of the spins away from that direction has no exchange field. Symmetry lets the spins cant when they lie along some of these directions. The projected form leaves out the energy of that canting, which can exceed the whole anisotropy, and reverse its sign. Second variation in the multicollinear form, which includes canting but can also give an ion a false anisotropy, above all one of spin ½, would make the whole energy along b less that along [1 0 0.15] +0.0137 meV per magnetic atom, in place of +0.0063.", "The finest k-mesh has 360 points, with a smearing of 0.05 eV. The directions are compared by their free energies at that smearing. The PAW data and the cutoff, of 627 eV, are the defaults of the DFT code."]}, "run_times": {"this_property": ["r²SCAN single point (24 atoms, 45 k-points, spin-polarised): 58 s on 4 vCPUs (Intel Xeon).", "NumPy and SciPy, dipolar sum over the spin density: 17 s on 4 vCPUs (Intel Xeon).", "r²SCAN single point with force-theorem magnetic anisotropy, continued from the converged state, 2 runs (24 atoms, 45 k-points, 360-point k-mesh for the non-self-consistent bands, spin-polarised): 5.9 to 8.3 min each on 4 vCPUs (Intel Xeon).", "Together these used 62 vCPU-minutes."]}}